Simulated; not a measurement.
{"formula": "Ti4Al2ON", "space_group": "P-3m1", "property": "orbital make-up of the electronic states", "method": {"name": "r²SCAN, with Löwdin's projections of the states", "program": "our DFT code", "known_error": "In our tests on 61 crystals, our DFT code and VASP agreed within 0.05 eV on a centre and 1 point on a share nine times in ten, but another choice of orbitals often changes a share by 10 to 60% of itself, and typically moves a centre by 0.1 eV, or by 0.3 for an early metal's d and 0.7 for a metal's p."}, "notes": ["Our DFT code projects the states on free atoms' orbitals, made orthogonal by Löwdin's method, and our own script averages over energy, so counts and shares are approximate.", "A shell's centre is the mean energy of the middle 80% of its filled states, over all its element's atoms, and its marks are the means around their 10% and 90% points. Its count includes its share of the bonds, so a formally empty shell has one too.", "What a shell has below the lowest energy that is counted, as in the 2s bands of N, O and F, is left out, so its count can be short.", "Energies are from the Fermi level, and states are counted down to −12 eV. A shell may have gaps between its marks, so its centre is a mean and needn't be a level. Weight in a distant band can pull a mark far out, and the centre too.", "Densities of states are of both spins, and are converged to about 5%, except beside narrow peaks and in dips. Those at the Fermi level are averaged over about 0.1 eV, so beside a steep edge they take in its tail.", "The rest of the states lies in shells that aren't named, such as most elements' outer s, or in no orbital, as between the atoms. Most metals' empty p shells aren't projected on, so their neighbours' counts and shares take in part of that weight."], "structure": {"cell": {"a": 2.94, "c": 13.845}, "sites": [["Ti", "2d", "1/3", "2/3", 0.0939], ["Ti", "2d", "1/3", "2/3", 0.415], ["Al", "2d", "1/3", "2/3", 0.7481], ["O", "1a", 0, 0, 0], ["N", "1b", 0, 0, 0.5]], "relaxed_in": "r²SCAN", "starting_structure": "a calculated one, made by putting other elements into a structure from the Materials Project or the Crystallography Open Database and relaxing it with the learned potential PET-OMat"}, "values": {"filled_shells": {"Ti 3d": {"electrons_per_atom": 2.8, "centre_eV": -2.16, "lower_mark_eV": -6.5, "upper_mark_eV": -0.3}, "Al 3p": {"electrons_per_atom": 2.3, "centre_eV": -3.02, "lower_mark_eV": -6.8, "upper_mark_eV": -1.1}, "O 2p": {"electrons_per_atom": 4.9, "centre_eV": -7.34, "lower_mark_eV": -8.4, "upper_mark_eV": -6.1}, "N 2p": {"electrons_per_atom": 4.1, "centre_eV": -5.53, "lower_mark_eV": -6.8, "upper_mark_eV": -4.4}}, "states_at_the_fermi_level_per_eV_per_atom": 0.61, "mean_states_per_eV_per_atom_in_ranges_from_the_fermi_level": {"−1.5 to 0 eV": 0.61, "−0.3 to 0 eV": 0.57, "0 to 0.3 eV": 0.42, "0 to 1.5 eV": 0.61}, "shares_at_the_fermi_level_percent": {"Ti 3d": 86, "Al 3p": 5, "O 2p": 4, "N 2p": 1, "the rest": 5}, "states_at_the_fermi_level_per_eV_per_atom_of_its_element": {"Ti 3d": 1.05, "Al 3p": 0.12, "O 2p": 0.18, "N 2p": 0.044}}, "ground_state": {"method": "r²SCAN", "program": "our DFT code", "energy_above_hull_meV_per_atom": 38, "magnetic_order": "none"}, "notes_on_the_results": {"notes": ["Within 1.5 eV of the Fermi level the density of states, per eV and atom and averaged over about 0.1 eV, is highest (1.16) at +1.35 eV. Within 1.5 eV of the Fermi level it is lowest (0.30) at +0.50 eV."]}, "run_times": {"this_property": ["Our DFT code, r²SCAN single point with density of states (8 atoms, 588 k-points, 3,380-point k-mesh for the density of states): 12 s on 16 vCPUs (AMD EPYC)."]}}